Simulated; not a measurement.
{"formula": "MgTa2Ir2", "space_group": "P4/mbm", "property": "plasma frequency and Fermi velocity", "method": {"name": "r²SCAN", "program": "The DFT code and BoltzTraP2 26.3.1", "known_error": "In our tests on 28 metals, its plasma frequencies missed the measured ones by 13% in the median and were mostly too high, most of all in the magnets Fe and FeSn, at 1.7 and 2.6 times the measured."}, "notes": ["BoltzTraP2 interpolated the bands from 130 irreducible k-points. The sums over the Fermi surface are at 300 K, without spin–orbit coupling. The plasma frequency is Drude's, unscreened. All electrons are taken to have one mean free path λ, which isn't calculated. Correlations that make electrons heavier are left out."], "structure": {"cell": {"a": 7.643, "c": 2.956}, "sites": [["Mg", "2a", 0, 0, 0], ["Ta", "4h", 0.1624, 0.6624, 0.5], ["Ir", "4g", 0.3679, 0.8679, 0]], "relaxed_in": "r²SCAN", "starting_structure": "a calculated one from the Alexandria database"}, "values": {"plasma_frequency_eV": 3.37, "rms_fermi_velocity_1e5_m_per_s": 3.57, "resistivity_times_mean_free_path_1e-16_ohm_m2": 17.4, "lowest_plasma_frequency_eV": 3.24, "highest_plasma_frequency_eV": 3.64, "resistivity_times_mean_free_path_along_best_axis_1e-16_ohm_m2": 13.4, "resistivity_times_mean_free_path_along_worst_axis_1e-16_ohm_m2": 20.4}, "ground_state": {"method": "r²SCAN", "program": "dft", "energy_above_hull_meV_per_atom": 120, "magnetic_order": "none"}, "notes_on_the_results": {"notes": ["The plasma frequency is 3.24 eV in the ab plane and 3.64 along c, with a root mean square of 3.37. On their own k-mesh, these sums have 0.59 states per eV and atom at the Fermi level.", "The resistivity times λ is 20.4 × 10⁻¹⁶ Ω m² in the ab plane and 13.4 along c, with a harmonic mean of 17.4."]}, "run_times": {"this_property": ["r²SCAN single point with band energies (10 atoms, 252 k-points, bands at 60 k-points): 28 s on 4 vCPUs (Intel Xeon).", "r²SCAN single point with band energies, 2 runs (10 atoms, 252 k-points): 9 s (bands at 320 k-points) and 10 s (bands at 130 k-points) on 16 vCPUs (AMD EPYC).", "BoltzTraP2, band interpolation and Boltzmann transport, 2 runs (10 atoms, 8 bands): 4 s (60 irreducible k-points) and 4 s (130 irreducible k-points) on 4 vCPUs (AMD EPYC).", "Together these used 7.5 vCPU-minutes."]}}